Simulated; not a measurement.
{"formula": "YOF", "space_group": "Pnma", "property": "Bader charges", "method": {"name": "r²SCAN, with Bader's analysis of the density", "program": "our DFT code", "known_error": "In our tests on over 100 crystals, our DFT code's and VASP's mean charges of an element differed by 0.01 e in the median, and by about 0.3 e at most, in perchlorates, where our DFT code's match a calculation with all the electrons."}, "notes": ["A Bader charge is not an oxidation state: in a salt it's usually smaller, and in an alloy it also counts how the atoms share the space.", "Our own script averages the atoms' charges, and gives any maximum of the density on a bond between two like atoms of a non-metal or metalloid to those atoms.", "The remaining notes are on the crystal's structure and ground state.", "The gap in r²SCAN is typically 20 to 30% too narrow, by our tests."], "structure": {"cell": {"a": 7.617, "b": 3.798, "c": 5.41}, "sites": [["Y", "4c", 0.128, 0.25, 0.2118], ["O", "4c", 0.3605, 0.25, 0.4831], ["F", "4c", 0.3939, 0.25, 0.9834]], "relaxed_in": "r²SCAN", "starting_structure": "a calculated one from the Open Quantum Materials Database"}, "values": {"mean_charges_e": {"Y": 2.3, "O": -1.45, "F": -0.85}, "mean_basin_volumes_Å3": {"Y": 12.1, "O": 14.9, "F": 12.2}}, "ground_state": {"method": "r²SCAN", "program": "our DFT code", "energy_above_hull_meV_per_atom": 13, "magnetic_order": "none"}, "notes_on_the_results": {"notes": ["The remaining notes are on the crystal's structure and ground state.", "The crystal lies 13 meV per atom above another structure of this formula, a measured one (COD 2106385) in space group R-3m."]}, "run_times": {"this_property": ["Our DFT code, r²SCAN single point with Bader charges (12 atoms, 240 k-points): 11 s on 4 vCPUs (AMD EPYC)."]}}